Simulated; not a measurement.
{"formula": "PdAg2Au", "space_group": "F-43m", "property": "relaxed structure and formation energy", "method": {"name": "r²SCAN", "program": "dft", "known_error": "On alloys and other crystals with few anions or none in our tests, it missed measured formation enthalpies by 0.05 eV per atom and volumes by 1.5% on average. Its competing phases and elements may have used any of our builds. Put on one zero, their energies agreed within 0.13 meV per atom in nine of ten, but about one magnetic run in fifty ended in another state."}, "notes": ["A learned potential took the relaxation's first steps, and DFT finished it. No distortion of lower symmetry was looked for, except any that an order of spins or orbitals brings, so the crystal may be unstable against one.", "The values with spin–orbit coupling rest on a further run, with no atom moved. All the others leave it out.", "The hull is built from a list of measured and predicted phases of these elements, in the same method. Most of those were relaxed by a learned potential and then loosely by DFT, which in a few left the potential's cell as it was.", "In our tests the cohesive energies of 22 transition metals missed by 0.4 eV per atom on average, and a compound carries its elements' errors in proportion.", "The states at the Fermi level are averaged over about 0.1 eV.", "A label such as Ag1 counts that element's sites, in the structure's order.", "The formation energy is relative to fcc Pd (ferromagnetic in r²SCAN, unlike the real metal; the moments lower that metal by about 10 meV per Pd atom), fcc Ag and fcc Au."], "values": {"formation_energy_eV_per_atom": -0.083, "energy_above_hull_meV_per_atom": 33, "cohesive_energy_eV_per_atom": 3.4, "band_gap_eV": 0.0, "states_at_fermi_level_per_eV_per_atom": 0.26, "unenhanced_sommerfeld_coefficient_mJ_per_K2_per_mol_of_atoms": 0.62, "density_g_per_cm3": 12.84, "volume_Å3_per_atom": 16.78, "magnetic_order": "none", "formation_energy_with_spin_orbit_eV_per_atom": -0.082, "band_gap_with_spin_orbit_eV": 0.0, "states_at_fermi_level_with_spin_orbit_per_eV_per_atom": 0.27, "dimensions_of_bonding": 3, "is_polar": false, "nearest_neighbours_Å": {"Ag–Ag": 2.79, "Pd–Ag": 2.79, "Pd–Au": 2.79}, "neighbours": {"Pd": "10 Ag (4 at 2.79 and 6 at 3.23 Å) and 4 Au at 2.79 Å", "Ag1": "4 Ag at 2.79 Å, 4 Au at 2.79 Å and 6 Pd at 3.23 Å", "Ag2": "4 Pd at 2.79 Å, 4 Ag at 2.79 Å and 6 Au at 3.23 Å", "Au": "4 Pd at 2.79 Å and 10 Ag (4 at 2.79 and 6 at 3.23 Å)"}, "lowest_mixture_of_other_formulas": [{"formula": "Pd2Ag4Au3", "space_group": "C2/m", "share_of_atoms": 0.529, "formation_energy_eV_per_atom": -0.115, "structure_is_from": "Alexandria"}, {"formula": "Pd2Ag5Au", "space_group": "Pbam", "share_of_atoms": 0.353, "formation_energy_eV_per_atom": -0.093, "structure_is_from": "Alexandria"}, {"formula": "Pd3Ag3Au2", "space_group": "Pmmm", "share_of_atoms": 0.118, "formation_energy_eV_per_atom": -0.113, "structure_is_from": "Alexandria"}], "energy_above_that_mixture_meV_per_atom": 24}, "structure": {"cell": {"a": 6.451}, "sites": [["Pd", "4a", 0, 0, 0], ["Ag", "4b", 0.5, 0.5, 0.5], ["Ag", "4c", 0.25, 0.25, 0.25], ["Au", "4d", 0.75, 0.75, 0.75]], "relaxed_in": "r²SCAN", "before_relaxation": {"source": "a calculated one from the Open Quantum Materials Database", "space_group": "F-43m", "cell": {"a": 6.482}, "sites": [["Pd", "4a", 0, 0, 0], ["Ag", "4b", 0.5, 0.5, 0.5], ["Ag", "4c", 0.25, 0.25, 0.25], ["Au", "4d", 0.75, 0.75, 0.75]]}}, "notes_on_the_results": {"notes": ["The crystal lies 33 meV per atom above another structure of this formula, one from Alexandria in space group P4/mmm. That structure has a formation energy of −0.116 eV per atom and 16.7 Å³ per atom, and is listed with 4 atoms in its primitive cell. On its own mesh of k-points, that structure's gap is zero in r²SCAN.", "No lower state came from starting with parallel spins."]}, "run_times": {"relaxation_and_ground_state": ["The learned potential PET-MAD, first guess at the structure, which DFT may not use (4 atoms): 13 s on 4 vCPUs (AMD EPYC).", "r²SCAN single point, 4 runs (4 atoms): from 5 s (8×8×8 k-mesh, light settings) to 9 s (8×8×8 k-mesh, spin-polarised, light settings) on 4 vCPUs (Intel Xeon), summing to 28 s.", "r²SCAN relaxation, 2 runs (4 atoms): 10 s (8×8×8 k-mesh, 5 steps) and 23 s (15×15×15 k-mesh, 4 steps) on 4 vCPUs (Intel Xeon).", "r²SCAN single point with band energies (4 atoms, 9×9×9 k-mesh, bands at 132 k-points): 15 s on 4 vCPUs (Intel Xeon).", "r²SCAN single point with density of states (4 atoms, 13×13×13 k-mesh): 17 s on 4 vCPUs (Intel Xeon).", "r²SCAN+SOC single point with density of states (4 atoms, 13×13×13 k-mesh): 19 s on 16 vCPUs (Intel Xeon).", "Together these used 12 vCPU-minutes."]}}